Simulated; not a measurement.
{"material": "amorphous Be₀.₆Si₀.₄O₁.₄ on GaN", "family": "amorphous insulators on GaN and silicon carbide", "design": {"channel": "GaN", "host": "Be", "guest": "Si", "share": 0.4, "nitrogen": 0}, "what": "one cell of amorphous Be₀.₆Si₀.₄O₁.₄", "formula": "Be33O77Si22", "method": "Quenched from the melt with the learned potential PET-MAD, which also gave the vibrations, and relaxed with its cell in r²SCAN (our DFT code). The gap with vibrations is from one snapshot, so its difference from the gap at rest is noisy. A gap is at Γ. It passes over one filled level for every 20 anions, and up to as many empty ones that are spread over fewer than ten atoms. The optical permittivity is from r²SCAN in VASP.", "check_against_measurements": {"summary": "Barriers for holes were compared with 18 photoemission values from three groups, mostly of simple oxides on GaN. A change of insulator within one group's values was 0.63 eV off, against 1.03 eV for predicting no change, but among the metal oxides alone it was hardly better than predicting no change. Barriers for electrons failed the same check (1.6 eV off, no better than no change), and oxynitrides, the interface's own dipole and the other properties are unchecked.", "properties": {"barrier for holes": {"bar": "missed, with an error in a change of 0.63 eV, where 0.5 was allowed and predicting no change gives 1.03", "least_change_taken_as_resolved": "0.65 eV"}}, "failed": {"barrier for electrons": "an error in a change of 1.63 eV, against a bar of 0.50 and 1.60 for predicting no change"}}, "known_limit": "Against 12 measured cases on GaN and SiC, ten of this method's conduction edges were within about 0.8 eV, as often high as low. MgO's was about 3 eV too low, and that of an oxide of Al and Ti 1.5 eV too high. So a change in the barrier for electrons between insulators was no better than predicting none.", "caveats": ["By our own rule, a cell is partly crystallised if its cations' strongest Bragg peak is over half a perfect crystal's. Glassy ones have 0.15 to 0.4 of it, and some lie between.", "The hybrid's gaps of these glasses can miss those of real films by about 2 eV either way. Silica's is 9.9 eV against a measured 8.9 (Afanas'ev and Stesmans, 2000), and MgO's barriers on GaN are 2.3 eV for holes and 0.1 for electrons, against a measured 1.2 and 2.8 (Supardan and colleagues, 2019)."], "quench_ps": 14.4, "partly_crystallised": false, "density_g_cm3": 2.218, "optical_permittivity_zz": 2.297, "gap_ev": {"r2scan": 5.252, "hse06": 6.379, "dielectric_dependent_pbe0": 8.988, "dielectric_dependent_pbe0_with_vibrations": 8.494}, "cations": {"Be": {"anions_around": 3.273, "median_bond_angstrom": 1.582}, "Si": {"anions_around": 4.0, "median_bond_angstrom": 1.622}}, "largest_force_left_ev_angstrom": 0.022, "structure_from_learned_potential": {"lattice_angstrom": [[11.73, 0.0, 0.0], [0.0, 11.73, 0.0], [0.0, 0.0, 11.73]], "sites_fractional": [["Be", 0.4692, 0.932, 0.0509], ["Be", 0.4597, 0.4569, 0.2927], ["Si", 0.3951, 0.1352, 0.1986], ["O", 0.951, 0.9225, 0.3965], ["O", 0.0344, 0.447, 0.3402], ["Be", 0.5794, 0.0552, 0.8976], ["Be", 0.3009, 0.7974, 0.116], ["Be", 0.2729, 0.6671, 0.4729], ["Si", 0.1422, 0.144, 0.286], ["O", 0.3039, 0.114, 0.602], ["O", 0.5624, 0.1754, 0.9465], ["Be", 0.0799, 0.7666, 0.1025], ["O", 0.7526, 0.3088, 0.8794], ["O", 0.3698, 0.298, 0.7163], ["O", 0.7274, 0.5375, 0.9024], ["O", 0.5289, 0.3803, 0.8647], ["O", 0.0313, 0.8089, 0.2135], ["O", 0.3561, 0.7558, 0.422], ["Si", 0.7745, 0.3496, 0.2078], ["O", 0.5844, 0.2375, 0.6921], ["Be", 0.3599, 0.3748, 0.1119], ["O", 0.8517, 0.1106, 0.8049], ["Si", 0.6724, 0.7768, 0.2504], ["O", 0.8992, 0.6944, 0.8597], ["O", 0.6812, 0.6461, 0.2136], ["Be", 0.74, 0.4473, 0.4448], ["O", 0.0707, 0.4469, 0.1165], ["O", 0.7106, 0.2289, 0.2531], ["O", 0.6785, 0.7518, 0.9575], ["Si", 0.1131, 0.604, 0.6332], ["O", 0.0502, 0.6561, 0.0414], ["O", 0.4184, 0.8083, 0.0372], ["O", 0.1693, 0.2135, 0.8142], ["Be", 0.2936, 0.2479, 0.816], ["O", 0.2669, 0.9044, 0.8472], ["O", 0.7247, 0.3859, 0.0869], ["Si", 0.0973, 0.2454, 0.5311], ["Si", 0.6977, 0.8752, 0.0088], ["O", 0.2375, 0.6403, 0.5904], ["O", 0.7512, 0.4464, 0.3067], ["Be", 0.6753, 0.3038, 0.6194], ["Be", 0.847, 0.9847, 0.8381], ["O", 0.7534, 0.0257, 0.3535], ["O", 0.3615, 0.4588, 0.0117], ["Si", 0.0536, 0.904, 0.3062], ["Be", 0.8937, 0.2543, 0.5563], ["O", 0.2754, 0.1237, 0.2604], ["O", 0.8418, 0.4983, 0.5035], ["O", 0.697, 0.8676, 0.1472], ["Be", 0.2963, 0.5776, 0.0176], ["Be", 0.5521, 0.3322, 0.4574], ["Be", 0.6437, 0.6345, 0.9379], ["O", 0.1454, 0.042, 0.9719], ["Be", 0.9909, 0.4302, 0.74], ["Si", 0.3793, 0.0028, 0.5615], ["Be", 0.5589, 0.883, 0.7626], ["O", 0.5512, 0.7983, 0.3104], ["Be", 0.5596, 0.1045, 0.6743], ["O", 0.116, 0.2618, 0.2198], ["O", 0.7999, 0.2712, 0.654], ["Be", 0.6178, 0.2848, 0.9045], ["O", 0.1166, 0.1705, 0.4186], ["O", 0.437, 0.265, 0.4977], ["Be", 0.9658, 0.4603, 0.4734], ["O", 0.3238, 0.8604, 0.2292], ["O", 0.7824, 0.912, 0.5429], ["Be", 0.4957, 0.3117, 0.7578], ["O", 0.3074, 0.6561, 0.9165], ["O", 0.0379, 0.1698, 0.6293], ["Be", 0.5055, 0.1423, 0.4456], ["Be", 0.0596, 0.2148, 0.7512], ["O", 0.9064, 0.313, 0.2058], ["Si", 0.2979, 0.8706, 0.3606], ["Be", 0.4665, 0.4787, 0.9304], ["O", 0.5083, 0.0601, 0.5551], ["O", 0.9655, 0.3063, 0.7906], ["O", 0.3706, 0.8969, 0.6411], ["Si", 0.3104, 0.572, 0.2545], ["O", 0.4219, 0.0494, 0.0935], ["O", 0.46, 0.8019, 0.8148], ["O", 0.0492, 0.8609, 0.8757], ["O", 0.0984, 0.4944, 0.7145], ["Be", 0.4643, 0.7183, 0.3494], ["O", 0.7712, 0.8012, 0.3456], ["O", 0.222, 0.593, 0.3606], ["O", 0.9173, 0.4877, 0.9556], ["O", 0.0498, 0.5678, 0.509], ["O", 0.3532, 0.9782, 0.4282], ["O", 0.5802, 0.952, 0.9818], ["Si", 0.9789, 0.7836, 0.7892], ["Be", 0.7748, 0.5642, 0.2307], ["O", 0.5141, 0.6083, 0.9336], ["O", 0.051, 0.7162, 0.693], ["Si", 0.0309, 0.369, 0.2236], ["Si", 0.8387, 0.2437, 0.7885], ["Si", 0.4261, 0.7225, 0.9236], ["O", 0.6456, 0.3948, 0.5264], ["O", 0.7967, 0.9452, 0.9482], ["O", 0.6273, 0.1987, 0.4378], ["Si", 0.1654, 0.9119, 0.9361], ["Si", 0.9811, 0.5463, 0.0735], ["O", 0.4102, 0.253, 0.1207], ["O", 0.1862, 0.8322, 0.0498], ["O", 0.217, 0.3119, 0.5552], ["O", 0.8854, 0.5559, 0.1679], ["O", 0.3351, 0.1841, 0.9208], ["Si", 0.8549, 0.5674, 0.8557], ["O", 0.8142, 0.6968, 0.6187], ["Si", 0.778, 0.8237, 0.6493], ["Si", 0.8156, 0.9128, 0.4095], ["O", 0.2854, 0.6414, 0.1398], ["Be", 0.2094, 0.1353, 0.9165], ["Be", 0.7717, 0.4179, 0.9688], ["O", 0.3375, 0.4361, 0.2305], ["O", 0.0757, 0.0307, 0.2498], ["Si", 0.3344, 0.2484, 0.5886], ["O", 0.8509, 0.2126, 0.4411], ["O", 0.9959, 0.3427, 0.5312], ["Be", 0.8401, 0.5737, 0.6109], ["O", 0.4904, 0.1401, 0.2999], ["Be", 0.5766, 0.2433, 0.293], ["Be", 0.3493, 0.864, 0.7626], ["Be", 0.1052, 0.5445, 0.3924], ["O", 0.1626, 0.8689, 0.3879], ["O", 0.66, 0.8294, 0.7117], ["Be", 0.4371, 0.1723, 0.0016], ["O", 0.559, 0.0198, 0.7728], ["O", 0.8767, 0.5085, 0.7314], ["O", 0.8817, 0.877, 0.7397], ["O", 0.5362, 0.364, 0.3266], ["O", 0.4394, 0.5889, 0.3117], ["Si", 0.7472, 0.1588, 0.3769]]}, "structure_after_r2scan": {"lattice_angstrom": [[12.166, 0.038, 0.314], [0.038, 11.483, -0.159], [0.314, -0.159, 11.518]], "sites_fractional": [["Be", 0.4693, 0.9309, 0.0451], ["Be", 0.4571, 0.4566, 0.2889], ["Si", 0.3925, 0.1373, 0.1955], ["O", 0.9564, 0.9101, 0.4022], ["O", 0.0327, 0.4472, 0.3355], ["Be", 0.5768, 0.0509, 0.8865], ["Be", 0.3014, 0.8001, 0.1151], ["Be", 0.2675, 0.6648, 0.4775], ["Si", 0.1429, 0.1323, 0.2896], ["O", 0.3094, 0.1193, 0.6152], ["O", 0.5517, 0.1736, 0.932], ["Be", 0.0971, 0.7528, 0.1054], ["O", 0.7357, 0.3052, 0.8689], ["O", 0.3588, 0.315, 0.717], ["O", 0.7359, 0.538, 0.9191], ["O", 0.5248, 0.3846, 0.8528], ["O", 0.0485, 0.7821, 0.2259], ["O", 0.3517, 0.755, 0.4286], ["Si", 0.7753, 0.3517, 0.2027], ["O", 0.5771, 0.2365, 0.6932], ["Be", 0.358, 0.3743, 0.1065], ["O", 0.8355, 0.1061, 0.7912], ["Si", 0.6708, 0.7877, 0.2562], ["O", 0.8959, 0.7048, 0.8761], ["O", 0.6935, 0.6576, 0.2086], ["Be", 0.7523, 0.423, 0.4398], ["O", 0.0697, 0.4312, 0.1073], ["O", 0.7084, 0.2295, 0.2441], ["O", 0.679, 0.7517, 0.9673], ["Si", 0.1111, 0.5936, 0.6415], ["O", 0.0762, 0.6429, 0.0344], ["O", 0.4176, 0.8078, 0.034], ["O", 0.1624, 0.2441, 0.8434], ["Be", 0.2851, 0.2673, 0.8252], ["O", 0.2686, 0.895, 0.8457], ["O", 0.7209, 0.3861, 0.0871], ["Si", 0.0995, 0.2312, 0.5417], ["Si", 0.6932, 0.8813, 0.0125], ["O", 0.2327, 0.6292, 0.5956], ["O", 0.757, 0.4561, 0.3023], ["Be", 0.6682, 0.3085, 0.6218], ["Be", 0.8403, 0.9846, 0.8368], ["O", 0.788, 0.0487, 0.3706], ["O", 0.3574, 0.4555, 0.0041], ["Si", 0.063, 0.8879, 0.3149], ["Be", 0.8693, 0.3195, 0.5434], ["O", 0.2741, 0.1315, 0.26], ["O", 0.8517, 0.4673, 0.5154], ["O", 0.6801, 0.8848, 0.154], ["Be", 0.2931, 0.5761, 0.0109], ["Be", 0.5499, 0.3401, 0.4577], ["Be", 0.6439, 0.6334, 0.9495], ["O", 0.1497, 0.0463, 0.9744], ["Be", 0.9879, 0.4363, 0.7804], ["Si", 0.3771, 0.0042, 0.5634], ["Be", 0.5697, 0.8729, 0.7594], ["O", 0.5536, 0.7979, 0.3272], ["Be", 0.5552, 0.0997, 0.6654], ["O", 0.1002, 0.246, 0.2258], ["O", 0.791, 0.2804, 0.6504], ["Be", 0.6048, 0.2758, 0.87], ["O", 0.1148, 0.1481, 0.427], ["O", 0.4353, 0.2714, 0.4996], ["Be", 0.98, 0.4487, 0.4742], ["O", 0.3234, 0.8582, 0.2333], ["O", 0.7882, 0.9161, 0.5525], ["Be", 0.4817, 0.3185, 0.748], ["O", 0.3195, 0.6496, 0.9066], ["O", 0.0721, 0.1608, 0.6548], ["Be", 0.4995, 0.1448, 0.4405], ["Be", 0.0643, 0.2251, 0.7704], ["O", 0.9026, 0.3121, 0.1965], ["Si", 0.2942, 0.8686, 0.3679], ["Be", 0.4628, 0.4808, 0.9249], ["O", 0.5027, 0.0586, 0.5471], ["O", 0.953, 0.3013, 0.7951], ["O", 0.3718, 0.893, 0.6372], ["Si", 0.3117, 0.5745, 0.2525], ["O", 0.4158, 0.0471, 0.0864], ["O", 0.4662, 0.7977, 0.8069], ["O", 0.0527, 0.8634, 0.8838], ["O", 0.0934, 0.4857, 0.7253], ["Be", 0.4622, 0.7198, 0.3553], ["O", 0.7678, 0.8213, 0.3436], ["O", 0.2209, 0.5928, 0.3614], ["O", 0.9463, 0.4918, 0.9317], ["O", 0.0518, 0.5585, 0.515], ["O", 0.3432, 0.9834, 0.4305], ["O", 0.5794, 0.9506, 0.9742], ["Si", 0.9806, 0.7864, 0.7999], ["Be", 0.7833, 0.5718, 0.2198], ["O", 0.5194, 0.6071, 0.9354], ["O", 0.0489, 0.7106, 0.7011], ["Si", 0.0248, 0.3599, 0.2191], ["Si", 0.8318, 0.242, 0.7791], ["Si", 0.4314, 0.7189, 0.9185], ["O", 0.6429, 0.3967, 0.5267], ["O", 0.7931, 0.9499, 0.9531], ["O", 0.6184, 0.1968, 0.4297], ["Si", 0.1684, 0.9123, 0.9378], ["Si", 0.9952, 0.5388, 0.0603], ["O", 0.4095, 0.2537, 0.1144], ["O", 0.1904, 0.8333, 0.0523], ["O", 0.215, 0.3079, 0.5458], ["O", 0.8901, 0.559, 0.1463], ["O", 0.332, 0.1879, 0.9151], ["Si", 0.8575, 0.5737, 0.8661], ["O", 0.8292, 0.6927, 0.606], ["Si", 0.7906, 0.8188, 0.6524], ["Si", 0.8254, 0.9208, 0.4165], ["O", 0.2858, 0.6415, 0.137], ["Be", 0.2076, 0.1476, 0.9243], ["Be", 0.738, 0.4074, 0.9616], ["O", 0.3394, 0.4349, 0.2293], ["O", 0.0905, 0.0106, 0.25], ["Si", 0.3287, 0.2561, 0.5891], ["O", 0.8157, 0.2766, 0.4275], ["O", 0.9991, 0.3248, 0.5289], ["Be", 0.8495, 0.5652, 0.6147], ["O", 0.4854, 0.1426, 0.2927], ["Be", 0.5746, 0.2435, 0.286], ["Be", 0.3565, 0.8591, 0.7606], ["Be", 0.1051, 0.5446, 0.3901], ["O", 0.1635, 0.8596, 0.4009], ["O", 0.6765, 0.8165, 0.724], ["Be", 0.4307, 0.1724, 0.9913], ["O", 0.5625, 0.011, 0.7599], ["O", 0.8772, 0.5139, 0.7373], ["O", 0.8883, 0.8753, 0.7429], ["O", 0.5369, 0.369, 0.3239], ["O", 0.4361, 0.5928, 0.3045], ["Si", 0.7427, 0.1771, 0.3736]]}, "run_times": ["r²SCAN and HSE06 on the channel's crystal in our DFT code (4 atoms): 11 s on 16 vCPUs (Intel Xeon).", "melt, quench and vibrations of the glass with PET-MAD, 6 runs (132 atoms): 2,958 to 4,995 s each on 4 vCPUs (AMD EPYC).", "r²SCAN relaxation of the glass in our DFT code, 6 runs (132 atoms): 100 to 735 s each on 16 vCPUs (AMD EPYC, Intel Xeon).", "levels of the glass in our DFT code, once with HSE06 and twice with dielectric-dependent PBE0, 6 runs (132 atoms): 166 to 368 s each on 16 vCPUs (AMD EPYC, Intel Xeon).", "melt and quench of the insulator on the channel with PET-MAD, 10 runs (314 atoms): 649 to 1,782 s each on 16 vCPUs (AMD EPYC, Intel Xeon).", "r²SCAN relaxation of the stack in our DFT code, 10 runs (404 atoms): 347 to 1,100 s each on 16 vCPUs (AMD EPYC, Intel Xeon)."]}